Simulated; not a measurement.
{"material": "amorphous Al₀.₇Y₀.₃O₁.₀₉N₀.₂₇ on GaN", "family": "amorphous insulators on GaN and silicon carbide", "design": {"channel": "GaN", "host": "Al", "guest": "Y", "share": 0.3, "nitrogen": 0.2}, "what": "one cell of amorphous Al₀.₇Y₀.₃O₁.₀₉N₀.₂₇", "formula": "Al35Y15N14O54", "method": "Quenched from the melt with the learned potential PET-MAD, which also gave the vibrations, and relaxed with its cell in r²SCAN (our DFT code). The gap with vibrations is from one snapshot, so its difference from the gap at rest is noisy. A gap is at Γ. It passes over one filled level for every 20 anions, and up to as many empty ones that are spread over fewer than ten atoms. The optical permittivity is from r²SCAN in VASP.", "check_against_measurements": {"summary": "Barriers for holes were compared with 18 photoemission values from three groups, mostly of simple oxides on GaN. A change of insulator within one group's values was 0.63 eV off, against 1.03 eV for predicting no change, but among the metal oxides alone it was hardly better than predicting no change. Barriers for electrons failed the same check (1.6 eV off, no better than no change), and oxynitrides, the interface's own dipole and the other properties are unchecked.", "properties": {"barrier for holes": {"bar": "missed, with an error in a change of 0.63 eV, where 0.5 was allowed and predicting no change gives 1.03", "least_change_taken_as_resolved": "0.65 eV"}}, "failed": {"barrier for electrons": "an error in a change of 1.63 eV, against a bar of 0.50 and 1.60 for predicting no change"}}, "known_limit": "Against 12 measured cases on GaN and SiC, ten of this method's conduction edges were within about 0.8 eV, as often high as low. MgO's was about 3 eV too low, and that of an oxide of Al and Ti 1.5 eV too high. So a change in the barrier for electrons between insulators was no better than predicting none.", "caveats": ["By our own rule, a cell is partly crystallised if its cations' strongest Bragg peak is over half a perfect crystal's. Glassy ones have 0.15 to 0.4 of it, and some lie between.", "The hybrid's gaps of these glasses can miss those of real films by about 2 eV either way. Silica's is 9.9 eV against a measured 8.9 (Afanas'ev and Stesmans, 2000), and MgO's barriers on GaN are 2.3 eV for holes and 0.1 for electrons, against a measured 1.2 and 2.8 (Supardan and colleagues, 2019)."], "quench_ps": 13.8, "partly_crystallised": false, "gap_ev": {"r2scan": 3.47, "hse06": 4.329, "dielectric_dependent_pbe0": 5.504, "dielectric_dependent_pbe0_with_vibrations": 5.099}, "cations": {"Al": {"anions_around": 4.2, "median_bond_angstrom": 1.812}, "Y": {"anions_around": 6.533, "median_bond_angstrom": 2.34}}, "largest_force_left_ev_angstrom": 0.056, "structure_from_learned_potential": {"lattice_angstrom": [[11.61, 0.0, 0.0], [0.0, 11.61, 0.0], [0.0, 0.0, 11.61]], "sites_fractional": [["Al", 0.941, 0.2842, 0.7685], ["O", 0.7586, 0.483, 0.8112], ["Al", 0.0558, 0.6669, 0.2771], ["O", 0.276, 0.1455, 0.5731], ["O", 0.1246, 0.6732, 0.4115], ["O", 0.089, 0.2726, 0.7626], ["O", 0.2351, 0.8436, 0.9298], ["Al", 0.8002, 0.4296, 0.9515], ["O", 0.8059, 0.7489, 0.9307], ["Al", 0.5397, 0.891, 0.0988], ["N", 0.535, 0.4672, 0.698], ["Y", 0.5994, 0.2187, 0.3518], ["N", 0.4117, 0.1271, 0.774], ["N", 0.6455, 0.4052, 0.9935], ["Y", 0.6888, 0.8823, 0.3041], ["O", 0.6424, 0.0832, 0.9085], ["O", 0.9127, 0.3295, 0.9166], ["O", 0.8453, 0.9905, 0.2836], ["O", 0.88, 0.3604, 0.6595], ["O", 0.2576, 0.8071, 0.1328], ["O", 0.0328, 0.9855, 0.1682], ["O", 0.6283, 0.2757, 0.7804], ["O", 0.4482, 0.2812, 0.5835], ["O", 0.3961, 0.6872, 0.7506], ["O", 0.847, 0.0936, 0.0581], ["Al", 0.9323, 0.092, 0.9332], ["Y", 0.1488, 0.5361, 0.8188], ["O", 0.5101, 0.7383, 0.1042], ["Al", 0.6914, 0.0745, 0.0555], ["Al", 0.4082, 0.4358, 0.5671], ["Y", 0.3422, 0.2078, 0.1772], ["Y", 0.2609, 0.2663, 0.718], ["Al", 0.4447, 0.9943, 0.3818], ["O", 0.5796, 0.7053, 0.6228], ["Y", 0.6707, 0.6295, 0.0529], ["O", 0.1567, 0.6996, 0.6864], ["Al", 0.2186, 0.4945, 0.0732], ["Al", 0.3461, 0.23, 0.464], ["O", 0.0399, 0.8998, 0.4361], ["O", 0.2546, 0.0635, 0.0813], ["O", 0.965, 0.5575, 0.8072], ["Al", 0.7962, 0.6424, 0.3047], ["Al", 0.6176, 0.9864, 0.5639], ["O", 0.8292, 0.6925, 0.6793], ["Al", 0.6177, 0.4219, 0.8301], ["O", 0.2908, 0.3995, 0.1662], ["N", 0.112, 0.5937, 0.1495], ["N", 0.7559, 0.5369, 0.5516], ["Al", 0.5325, 0.6195, 0.7396], ["O", 0.9798, 0.7879, 0.236], ["Al", 0.9859, 0.9254, 0.3004], ["N", 0.6884, 0.9281, 0.1024], ["O", 0.9734, 0.8647, 0.6718], ["Al", 0.7234, 0.6971, 0.5645], ["Al", 0.1686, 0.7139, 0.0374], ["Al", 0.3545, 0.0271, 0.6533], ["Al", 0.5522, 0.5897, 0.3616], ["Al", 0.5241, 0.2066, 0.6918], ["Al", 0.4783, 0.7822, 0.5367], ["N", 0.4606, 0.944, 0.5551], ["O", 0.4998, 0.3394, 0.2251], ["Al", 0.4761, 0.0866, 0.9209], ["Al", 0.7104, 0.1508, 0.7903], ["Al", 0.6341, 0.4449, 0.5649], ["O", 0.5718, 0.6378, 0.8849], ["O", 0.9487, 0.9485, 0.8996], ["O", 0.639, 0.1006, 0.6632], ["O", 0.5004, 0.9203, 0.2489], ["N", 0.862, 0.5446, 0.0382], ["O", 0.0472, 0.3706, 0.3968], ["O", 0.9875, 0.5386, 0.5698], ["N", 0.4441, 0.944, 0.9867], ["O", 0.5453, 0.7418, 0.3993], ["N", 0.2644, 0.6042, 0.9677], ["O", 0.1522, 0.4024, 0.9652], ["O", 0.6748, 0.5551, 0.285], ["O", 0.6193, 0.0316, 0.4163], ["Y", 0.1523, 0.4919, 0.4819], ["Al", 0.2961, 0.9275, 0.039], ["N", 0.3189, 0.3831, 0.4255], ["Y", 0.9713, 0.7305, 0.5434], ["Y", 0.3827, 0.7605, 0.2631], ["Y", 0.1097, 0.8599, 0.7955], ["O", 0.4747, 0.2004, 0.0295], ["O", 0.1452, 0.2001, 0.2243], ["Y", 0.2076, 0.861, 0.5023], ["Y", 0.8177, 0.8583, 0.7636], ["O", 0.4231, 0.5754, 0.2817], ["O", 0.3422, 0.7127, 0.5247], ["O", 0.7143, 0.8782, 0.6004], ["O", 0.8981, 0.2261, 0.3032], ["O", 0.764, 0.7372, 0.191], ["O", 0.0407, 0.7272, 0.9504], ["O", 0.0024, 0.3654, 0.1437], ["O", 0.7982, 0.7372, 0.4284], ["O", 0.2357, 0.9386, 0.6759], ["Al", 0.8267, 0.1304, 0.2149], ["Al", 0.033, 0.2871, 0.2752], ["O", 0.9277, 0.5646, 0.2904], ["N", 0.2721, 0.4806, 0.653], ["Y", 0.4057, 0.7282, 0.9346], ["N", 0.4135, 0.1464, 0.3519], ["Al", 0.9689, 0.5155, 0.1463], ["O", 0.0539, 0.1636, 0.9956], ["Al", 0.86, 0.5267, 0.6875], ["Al", 0.916, 0.6418, 0.9248], ["Al", 0.0379, 0.3157, 0.0027], ["Al", 0.3825, 0.4307, 0.2846], ["N", 0.6781, 0.1852, 0.1726], ["O", 0.6827, 0.3193, 0.4871], ["O", 0.8617, 0.1483, 0.8033], ["O", 0.5188, 0.4982, 0.4764], ["Al", 0.1148, 0.0954, 0.1211], ["Y", 0.8748, 0.8639, 0.078], ["O", 0.317, 0.9056, 0.3677], ["Al", 0.2939, 0.645, 0.6516], ["Al", 0.5837, 0.2981, 0.0948], ["Y", 0.8675, 0.3949, 0.4743]]}, "structure_after_r2scan": {"lattice_angstrom": [[11.904, 0.161, 0.115], [0.161, 11.62, -0.025], [0.115, -0.025, 11.208]], "sites_fractional": [["Al", 0.9373, 0.2785, 0.7612], ["O", 0.7579, 0.4791, 0.8069], ["Al", 0.0535, 0.6661, 0.2722], ["O", 0.276, 0.1607, 0.5869], ["O", 0.1244, 0.6714, 0.4075], ["O", 0.081, 0.2553, 0.7672], ["O", 0.2325, 0.8387, 0.9302], ["Al", 0.802, 0.4283, 0.951], ["O", 0.8133, 0.7554, 0.9278], ["Al", 0.5384, 0.8889, 0.1023], ["N", 0.5352, 0.4651, 0.6944], ["Y", 0.5906, 0.2205, 0.3647], ["N", 0.4103, 0.1321, 0.7811], ["N", 0.6522, 0.4056, 0.0017], ["Y", 0.6869, 0.8857, 0.3106], ["O", 0.642, 0.0797, 0.9107], ["O", 0.9135, 0.3274, 0.914], ["O", 0.8453, 0.9912, 0.2841], ["O", 0.8859, 0.3601, 0.6495], ["O", 0.2625, 0.8006, 0.1349], ["O", 0.0362, 0.9852, 0.1656], ["O", 0.6222, 0.2795, 0.7883], ["O", 0.46, 0.2777, 0.5737], ["O", 0.4, 0.6912, 0.7485], ["O", 0.841, 0.0909, 0.0597], ["Al", 0.9296, 0.0941, 0.934], ["Y", 0.1419, 0.5548, 0.8141], ["O", 0.5137, 0.7368, 0.109], ["Al", 0.6873, 0.0764, 0.0626], ["Al", 0.4133, 0.4333, 0.5677], ["Y", 0.3414, 0.2065, 0.1781], ["Y", 0.2522, 0.2757, 0.7431], ["Al", 0.4339, 0.9942, 0.387], ["O", 0.5817, 0.7077, 0.6266], ["Y", 0.6696, 0.6213, 0.0647], ["O", 0.1653, 0.707, 0.6808], ["Al", 0.2181, 0.4888, 0.0659], ["Al", 0.3446, 0.2348, 0.4695], ["O", 0.0385, 0.8989, 0.4365], ["O", 0.2552, 0.0624, 0.0738], ["O", 0.9612, 0.5519, 0.804], ["Al", 0.7947, 0.6424, 0.3039], ["Al", 0.6131, 0.9878, 0.5691], ["O", 0.8287, 0.6945, 0.6781], ["Al", 0.6172, 0.43, 0.8364], ["O", 0.2924, 0.3994, 0.1634], ["N", 0.1082, 0.5902, 0.1411], ["N", 0.7547, 0.5396, 0.5447], ["Al", 0.5308, 0.616, 0.7373], ["O", 0.9762, 0.7878, 0.2345], ["Al", 0.9847, 0.9267, 0.299], ["N", 0.6816, 0.9304, 0.1083], ["O", 0.9769, 0.8595, 0.6694], ["Al", 0.7225, 0.7001, 0.5666], ["Al", 0.1715, 0.7129, 0.0339], ["Al", 0.3501, 0.0352, 0.6585], ["Al", 0.5533, 0.5879, 0.3563], ["Al", 0.5213, 0.211, 0.6981], ["Al", 0.4782, 0.7834, 0.5417], ["N", 0.4605, 0.9461, 0.5597], ["O", 0.4977, 0.3402, 0.2288], ["Al", 0.4783, 0.0827, 0.9247], ["Al", 0.7064, 0.1549, 0.793], ["Al", 0.6384, 0.4448, 0.5608], ["O", 0.5674, 0.6154, 0.8886], ["O", 0.9492, 0.9501, 0.8984], ["O", 0.6348, 0.1043, 0.666], ["O", 0.4955, 0.9179, 0.2568], ["N", 0.8611, 0.5449, 0.0378], ["O", 0.0511, 0.371, 0.3936], ["O", 0.9868, 0.5424, 0.5675], ["N", 0.4438, 0.9383, 0.9863], ["O", 0.5475, 0.7386, 0.4001], ["N", 0.2667, 0.6002, 0.9635], ["O", 0.1621, 0.394, 0.9471], ["O", 0.6761, 0.5585, 0.2734], ["O", 0.6215, 0.0361, 0.4202], ["Y", 0.1512, 0.4909, 0.4819], ["Al", 0.2973, 0.9235, 0.0374], ["N", 0.3209, 0.3871, 0.4279], ["Y", 0.9653, 0.7308, 0.5336], ["Y", 0.3825, 0.7609, 0.2727], ["Y", 0.1067, 0.8682, 0.7982], ["O", 0.4816, 0.1969, 0.0359], ["O", 0.1489, 0.1974, 0.2241], ["Y", 0.1989, 0.8563, 0.5096], ["Y", 0.8214, 0.8632, 0.762], ["O", 0.4265, 0.5756, 0.2769], ["O", 0.3479, 0.7132, 0.5193], ["O", 0.7104, 0.8786, 0.6024], ["O", 0.904, 0.2314, 0.2977], ["O", 0.7649, 0.7393, 0.189], ["O", 0.0484, 0.7158, 0.936], ["O", 0.0133, 0.3662, 0.1331], ["O", 0.7956, 0.7413, 0.427], ["O", 0.2331, 0.9487, 0.6785], ["Al", 0.8249, 0.1348, 0.2205], ["Al", 0.0372, 0.2869, 0.2691], ["O", 0.9266, 0.5649, 0.2914], ["N", 0.2753, 0.4823, 0.6588], ["Y", 0.4068, 0.7185, 0.9421], ["N", 0.4079, 0.1453, 0.3538], ["Al", 0.9699, 0.5133, 0.1422], ["O", 0.0506, 0.1597, 0.9941], ["Al", 0.8603, 0.5264, 0.6821], ["Al", 0.916, 0.6427, 0.9226], ["Al", 0.0447, 0.3126, 0.9847], ["Al", 0.3833, 0.4331, 0.2831], ["N", 0.6789, 0.1879, 0.1828], ["O", 0.6934, 0.3197, 0.4842], ["O", 0.8551, 0.1487, 0.8011], ["O", 0.5229, 0.4903, 0.4686], ["Al", 0.1179, 0.0929, 0.1193], ["Y", 0.8658, 0.8688, 0.0806], ["O", 0.3104, 0.9092, 0.3765], ["Al", 0.3, 0.6446, 0.6507], ["Al", 0.5865, 0.2981, 0.1011], ["Y", 0.8688, 0.3947, 0.4607]]}, "run_times": ["r²SCAN and HSE06 on the channel's crystal in our DFT code (4 atoms): 11 s on 16 vCPUs (Intel Xeon).", "melt, quench and vibrations of the glass with PET-MAD, 6 runs (118 atoms): 1,115 to 1,264 s each on 4 vCPUs (Intel Xeon).", "r²SCAN relaxation of the glass in our DFT code, 6 runs (118 atoms): 129 to 328 s each on 16 vCPUs (AMD EPYC, Intel Xeon).", "levels of the glass in our DFT code, once with HSE06 and twice with dielectric-dependent PBE0, 6 runs (118 atoms): 166 to 237 s each on 16 vCPUs (AMD EPYC).", "melt and quench of the insulator on the channel with PET-MAD, 10 runs (301 atoms): 1,020 to 1,540 s each on 16 vCPUs (AMD EPYC, Intel Xeon).", "r²SCAN relaxation of the stack in our DFT code, 10 runs (391 atoms): 407 to 665 s each on 16 vCPUs (AMD EPYC)."]}